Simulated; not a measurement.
{"formula": "FrBa2Ni2F9", "space_group": "R3m", "property": "orbital make-up of the electronic states", "method": {"name": "r²SCAN+U (U = 2.4 eV on Ni), with Löwdin's projections of the states", "program": "our DFT code", "known_error": "In our tests on eleven compounds of Cr to Ni, VASP's U, which acts on other orbitals than our DFT code's, gave the d states 1 to 9 points more of the valence edge, in one made the lowest empty state another band's, and moved the d states' centre up by up to 0.4 eV and the anion's p down by up to 0.6 in the five where those were compared, while another choice of orbitals often changes a share by 10 to 60% of itself."}, "notes": ["Our DFT code projects the states on free atoms' orbitals, made orthogonal by Löwdin's method, and our own script averages over energy, so counts and shares are approximate.", "A shell's centre is the mean energy of the middle 80% of its filled states, over all its element's atoms, and its marks are the means around their 10% and 90% points. Its count includes its share of the bonds, so a formally empty shell has one too.", "What a shell has below the lowest energy that is counted, as in the 2s bands of N, O and F, is left out, so its count can be short.", "Energies are from the valence-band top, and states are counted down to −12 eV, or −17 for Ba 5p. A shell may have gaps between its marks, so its centre is a mean and needn't be a level. Weight in a distant band can pull a mark far out, and the centre too.", "The U lowers the filled states of the shell that it acts on and raises the empty ones, so these figures depend on its size.", "The shares of the highest filled and the lowest empty state are means over any states that are degenerate with them. Those within 0.3 eV can differ, since a flatter band nearby can outweigh that state.", "The rest of the states lies in shells that aren't named, such as most elements' outer s, or in no orbital, as between the atoms. Most metals' empty p shells aren't projected on, so their neighbours' counts and shares take in part of that weight.", "The empty d shell of Ba is projected on for the shares, and not for the counts.", "The d shell of Ba is wide enough to take in part of the neighbours' states, so its weight in the filled states can be too high.", "These states are calculated without spin–orbit coupling, which would split Ba 5p.", "The remaining notes are on the crystal's structure and ground state.", "Nearly all the compounds of Fr from which the hull is built are copies of like elements' compounds, so a missing competing phase is likelier than usual.", "In our tests on five chlorides and bromides, the gap in r²SCAN with a U was up to 1.5 eV too narrow. We have tested no fluoride, whose gap may be several eV too narrow.", "With spin–orbit coupling a gap in r²SCAN+U is usually too narrow, so it needn't be nearer the real one than the gap without.", "r²SCAN+U can choose the wrong magnetic order, or give one to a crystal that really has none."], "structure": {"cell": {"a": 5.893, "c": 21.36}, "sites": [["Fr", "3a", 0, 0, 0], ["Ba", "3a", 0, 0, 0.2147], ["Ba", "3a", 0, 0, 0.4209], ["Ni", "3a", 0, 0, 0.6047], ["Ni", "3a", 0, 0, 0.8269], ["F", "9b", 0.1585, 0.8415, 0.5435], ["F", "9b", 0.1641, 0.8359, 0.3166], ["F", "9b", 0.1657, 0.8343, 0.7809]], "relaxed_in": "r²SCAN+U (U = 2.4 eV on Ni)", "starting_structure": "a guess, made by putting other elements into another crystal's structure, with its cell estimated from like compounds, by learned potentials and a fit to DFT's volumes"}, "values": {"filled_shells": {"Ba 5p": {"electrons_per_atom": 6.0, "centre_eV": -10.04, "lower_mark_eV": -10.4, "upper_mark_eV": -9.2}, "Ni 3d": {"electrons_per_atom": 8.2, "centre_eV": -1.63, "lower_mark_eV": -4.5, "upper_mark_eV": -0.2}, "F 2p": {"electrons_per_atom": 5.8, "centre_eV": -2.42, "lower_mark_eV": -4.4, "upper_mark_eV": -0.8}}, "shares_within_0.3_eV_of_the_valence_band_top_percent": {"Ni 3d": 66, "F 2p": 31, "the rest": 2}, "shares_within_0.3_eV_of_the_conduction_band_bottom_percent": {"Ni 3d": 87, "F 2p": 9, "Ba 5d": 1, "the rest": 3}, "shares_of_the_highest_filled_state_percent": {"F 2p": 49, "Ni 3d": 41, "the rest": 9}, "shares_of_the_lowest_empty_state_percent": {"Ni 3d": 87, "F 2p": 6, "Ba 5d": 2, "the rest": 5}}, "ground_state": {"method": "r²SCAN+U", "program": "our DFT code", "energy_above_hull_meV_per_atom": 30, "magnetic_order": "ferrimagnetic"}, "notes_on_the_results": {"notes": ["The highest energy at which Ba 5p holds most of the states is −9.64 eV, and the next band begins 4.25 eV above that.", "The remaining notes are on the crystal's structure and ground state.", "Its opposed Ni moments are equal, as in an antiferromagnet, and it counts as ferrimagnetic only because no symmetry relates their sites."]}, "run_times": {"this_property": ["Our DFT code, r²SCAN+U single point with density of states, 2 runs (14 atoms, 5×5×5 k-mesh, 11×11×11 k-mesh for the density of states, spin-polarised): 2.0 to 2.1 min each on 16 vCPUs (Intel Xeon).", "Of these, the runs added for the analysis of the shells (methods run: r²SCAN+U) used 34 vCPU-minutes.", "Of these, the runs added for the analysis of the band edges (methods run: r²SCAN+U) used 32 vCPU-minutes.", "A calculation may also rest on runs that weren't added for it."]}}